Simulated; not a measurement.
{"formula": "Ca3Al2Si2", "space_group": "Immm", "property": "Raman spectrum", "method": {"name": "harmonic modes at Γ, from force constants by perturbation theory in r²SCAN", "program": "The DFT code, with our own scripts for the modes and their symmetries", "known_error": "In our tests on 8 metals, half of 23 measured Raman lines were met within 2.1%, but three were 13 to 15% off."}, "notes": ["Only a few kinds of bond are examined in naming a mode's motion, so it may also stretch others.", "The lines' areas aren't calculated.", "The k-points can move a metal's low modes far: in our tests a denser mesh raised one by half in one metal, and made a large imaginary one real in another."], "caution": "Some of these results are doubtful; see the notes after them.", "structure": {"cell": {"a": 4.084, "b": 4.547, "c": 18.457}, "sites": [["Ca", "2a", 0, 0, 0], ["Ca", "4j", 0.5, 0, 0.1864], ["Al", "4i", 0, 0, 0.4314], ["Si", "4j", 0.5, 0, 0.3562]], "relaxed_in": "r²SCAN", "starting_structure": "a measured one from the Crystallography Open Database"}, "values": {"lines_allowed_by_symmetry": 9, "strongest_line_cm-1": null, "strongest_line_percent_of_area": null, "strongest_line_efficiency_1e-9_per_cm_per_sr": null, "total_efficiency_1e-9_per_cm_per_sr": null, "lines": [{"frequency_cm-1": 104, "symmetry": "B3g", "kinetic_energy_and_motion": "Si 45%, Ca 35%, Al 20%"}, {"frequency_cm-1": 113, "symmetry": "B2g", "kinetic_energy_and_motion": "Ca 64%, Si 21%"}, {"frequency_cm-1": 178, "symmetry": "B2g", "kinetic_energy_and_motion": "Ca 36%, Al 35%, Si 29%"}, {"frequency_cm-1": 180, "symmetry": "B3g", "kinetic_energy_and_motion": "Al 53%, Si 43%"}, {"frequency_cm-1": 186, "symmetry": "Ag", "kinetic_energy_and_motion": "Ca 97%"}, {"frequency_cm-1": 212, "symmetry": "B3g", "kinetic_energy_and_motion": "Ca 61%, Al 27%"}, {"frequency_cm-1": 241, "symmetry": "Ag", "kinetic_energy_and_motion": "Si 86%"}, {"frequency_cm-1": 398, "symmetry": "B2g", "kinetic_energy_and_motion": "Al 50%, Si 49%; stretches Al–Si"}, {"frequency_cm-1": 430, "symmetry": "Ag", "kinetic_energy_and_motion": "Al 86%; stretches Al–Si"}], "optical_modes_by_where_symmetry_allows_them": {"Raman": "3Ag + 3B2g + 3B3g", "infrared": "3B1u + 3B2u + 3B3u"}}, "ground_state": {"method": "r²SCAN", "program": "dft", "energy_above_hull_meV_per_atom": 6, "magnetic_order": "none"}, "notes_on_the_results": {"notes": ["In r²SCAN the crystal has no gap, so any laser would be in resonance.", "A separate calculation of its harmonic spectrum, by frozen waves, found no imaginary mode at its own wavevectors."]}, "run_times": {"this_property": ["r²SCAN DFPT Γ-point phonons with their ground state (7 atoms, 512 k-points): 7.1 min on 16 vCPUs (AMD EPYC)."]}}